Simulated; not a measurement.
{"formula": "NdOF", "space_group": "Pnma", "property": "electric field gradients and quadrupole couplings", "method": {"name": "r²SCAN", "program": "our DFT code", "known_error": "In our tests on 74 crystals, 83 quadrupole couplings of various elements lay typically 10% from the measured ones, and within 25% four times in five, though small ones can be far off."}, "notes": ["The gradients are for atoms at rest. Vzz is the tensor's principal value of largest size. A coupling is the size of eQVzz/h, for the isotope's tabulated quadrupole moment Q (Stone, IAEA, INDC(NDS)-0833, 2021).", "Any hyperfine field from the 4f moments of Nd is left out.", "The remaining notes are on the crystal's structure and ground state.", "Nd is calculated as trivalent, with its 4f electrons held in the core, so their moment and levels are left out. Its PAW file is pslibrary's, regenerated with an added f projector that was set by agreement with VASP.", "The gap in r²SCAN is usually too narrow, but the 4f levels that are left out, above all Pr's and Tb's, can really lie inside a wide gap, and make the real one narrower still."], "structure": {"cell": {"a": 6.26, "b": 3.821, "c": 6.973}, "sites": [["Nd", "4c", 0.2237, 0.25, 0.1005], ["O", "4c", 0.3498, 0.25, 0.4196], ["F", "4c", 0.4783, 0.25, 0.8363]], "relaxed_in": "r²SCAN", "starting_structure": "a calculated one from the Open Quantum Materials Database"}, "values": {"sites": {"Nd": {"Vzz_1e21_V_per_m2": null}, "O": {"Vzz_1e21_V_per_m2": -0.78, "asymmetry": 0.62, "Vzz_axis": "along b", "isotope": "17O", "quadrupole_coupling_size_MHz": 0.485, "highest_NQR_line_MHz": 0.137}, "F": {"Vzz_1e21_V_per_m2": -1.3, "asymmetry": 0.32}}}, "ground_state": {"method": "r²SCAN", "program": "our DFT code", "energy_above_hull_meV_per_atom": 31, "magnetic_order_without_4f_moments": "none"}, "notes_on_the_results": {"notes": ["In 10²¹ V/m², Vzz comes out as −12.8 (asymmetry 0.57) at Nd. That isn't given as a value, since the 4f electrons are frozen as a round shell, which leaves out their own gradient.", "By Löwdin's projections, O's p orbital along the axis of Vzz holds 1.67 electrons, and the two across it 1.66 each on average. These counts move charge from anions to cations, so they compare only between sites with like neighbours, and to about 0.03 electron. In our tests an imbalance of under 0.2 electron followed the gradient poorly.", "The remaining notes are on the crystal's structure and ground state.", "The crystal lies 31 meV per atom above another structure of this formula, a measured one (COD 1531113) in space group R-3m."]}, "run_times": {"this_property": ["Our DFT code, r²SCAN single point with electric field gradients (12 atoms, 224 k-points): 11 s on 4 vCPUs (AMD EPYC).", "Our DFT code, r²SCAN single point (12 atoms, 224 k-points): 16 s on 4 vCPUs (AMD EPYC).", "Together these used 1.8 vCPU-minutes."]}}